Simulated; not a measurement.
{"formula": "LaMgIn5", "space_group": "P4/mmm", "property": "electric field gradients and quadrupole couplings", "method": {"name": "r²SCAN", "program": "dft", "known_error": "In our tests on 74 crystals, 83 quadrupole couplings of various elements lay typically 10% from the measured ones, and within 25% four times in five, though small ones can be far off."}, "notes": ["The gradients are for atoms at rest. Vzz is the tensor's principal value of largest size. A coupling is the size of eQVzz/h, for the isotope's tabulated quadrupole moment Q (Stone, IAEA, INDC(NDS)-0833, 2021). A site's number counts its element's sites in the structure's order.", "Spin–orbit coupling is left out, which can move the gradients at and beside In. In our tests it moved some heavy elements' by next to nothing, and Bi's in Bi₂Se₃ by over half."], "caution": "Some of these results are doubtful; see the notes after them.", "structure": {"cell": {"a": 4.969, "c": 7.638}, "sites": [["La", "1a", 0, 0, 0], ["Mg", "1b", 0, 0, 0.5], ["In", "1c", 0.5, 0.5, 0], ["In", "4i", 0, 0.5, 0.2938]], "relaxed_in": "r²SCAN", "starting_structure": "a calculated one from the Alexandria database"}, "values": {"sites": {"La": {"Vzz_1e21_V_per_m2": -3.49, "asymmetry": 0.0, "isotope": "139La", "quadrupole_coupling_size_MHz": 17.4, "highest_NQR_line_MHz": 3.73}, "Mg": {"Vzz_1e21_V_per_m2": -0.38, "asymmetry": 0.0, "isotope": "25Mg", "quadrupole_coupling_size_MHz": 1.82, "highest_NQR_line_MHz": 0.545}, "In1": {"Vzz_1e21_V_per_m2": 8.84, "asymmetry": 0.0, "Vzz_axis": "along c", "isotope": "115In", "quadrupole_coupling_size_MHz": 165, "highest_NQR_line_MHz": 27.5}, "In2": {"Vzz_1e21_V_per_m2": 13.8, "asymmetry": 0.15, "Vzz_axis": "at right angles to c", "isotope": "115In", "quadrupole_coupling_size_MHz": 258, "highest_NQR_line_MHz": 42.9}}}, "ground_state": {"method": "r²SCAN", "program": "dft", "energy_above_hull_meV_per_atom": 33, "magnetic_order": "none"}, "notes_on_the_results": {"notes": ["By Löwdin's projections, In1's p orbital along the axis of Vzz holds 0.55 electrons, and the two across it 0.67 each on average; In2's p orbital along the axis of Vzz holds 0.53 electrons, and the two across it 0.78 each on average. These counts move charge from anions to cations, so they compare only between sites with like neighbours, and to about 0.03 electron. In our tests such counts followed large changes of a gradient, but not always those of about 10%.", "At La and Mg, a coarser mesh of k-points may change the gradient by up to a quarter, or by 0.04 × 10²¹ V/m² where it is small."]}, "run_times": {"this_property": ["r²SCAN single point with electric field gradients (7 atoms, 2,016 k-points): 10 s on 16 vCPUs (AMD EPYC).", "r²SCAN single point with electric field gradients (7 atoms, 972 k-points): 21 s on 4 vCPUs (AMD EPYC).", "r²SCAN single point (7 atoms, 490 k-points): 15 s on 4 vCPUs (AMD EPYC).", "Together these used 5.1 vCPU-minutes."]}}